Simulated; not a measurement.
{"film": "amorphous Ga₂O₃", "defect": "an oxygen vacancy", "method": "Plane-wave PAW DFT in VASP 6.6.1, with the potentials In_d, Ga_d_GW, Zn, O and H, at 450 eV, in a periodic amorphous cell of about 72 metal atoms, made self-consistent at the one k-point (¼, ¼, ¼). Each run begins with a rough one in PBEsol, which in a charged cell gives a BRMIX warning, as it starts from neutral atoms. Every run is a single point at a structure that r²SCAN relaxed in our DFT code, in a cell that a learned potential had quenched. A defect's structure is a minimum from a search about one site. It needn't be the lowest there, nor its charge the stable one. The cell has one defect for about 100 O, and a uniform background cancels any charge. Its O are matched to the perfect film's by the least movement, which also names any vacant site, and a distance from the defect is from the nearest of that site and its H. The O K edge is the absorption of X-rays by one O's 1s electron, in the dipole approximation, as the mean of three polarisations. The cell is made self-consistent, without spin, with a whole 1s electron or half of one taken from that O and from the cell, in the meta-GGA r²SCAN or LAK. With that density held, the empty levels are found at four special k-points. A line's energy is its level, plus the cost in total energy of the whole hole in the same functional, plus one constant for each method, which puts crystalline ZnO's highest peak at 537.6 eV, the median of seven published spectra, which span 1.1 eV. Lines are Gaussians, 1 eV wide at half height, and there are no vibrations or excitations of a second electron. Everything is for 528 to 548 eV. The edge is where the cross-section first reaches 0.25 Mb, the mean energy is weighted by it, and a peak is a maximum that stands out by 3% of the highest. An initial-state shift is the depth of r²SCAN's 1s level with no hole, less the mean in the perfect cell. For that, the levels of the half of the atoms that lie furthest from the defect are aligned with the perfect cell's. The O is the hydroxyl's, or at a vacancy the one within 4 Å whose level the vacancy changes most, up or down. It's compared with the O at the same site of the perfect film. A film's spectrum would be the mean over all its O. The initial-state shifts aren't corrected for the charged defect's periodic images or background. In, Ga and Zn count as bonded to O within 2.65, 2.35 and 2.5 Å, and to H within 2.45, 2.2 and 2.25, and H to O within 1.3.", "film's_making": "The film is modelled by 8 cubic, periodic and stoichiometric cells of 180 atoms, with no surface and no hydrogen of their own. A learned potential cooled each from a melt, at 10 K/ps from 1,900 to 700 K, at no pressure. r²SCAN relaxed the cells to zero pressure, though a cube keeps a shear stress of about 1 GPa, and aged them: it put a vacancy (neutral, and +2) or a proton at each O, or a hydride beside each metal atom, relaxed, undid that and relaxed again, and kept any form that was over 0.04 eV lower with no O–O or metal–metal bond. A wider search can still find lower ones. A sputtered or ALD film isn't made so, and its structure may differ.", "known_errors": "At three sites in r²SCAN with a whole hole, a 3×3×3 mesh in place of the four k-points changed the cross-section by 1% on average, and moved the edge and peaks by at most 0.1 eV, though a faint peak can come or go. No larger cell was tried, and no second code has repeated a spectrum.", "lab_check": "Six measured peaks of crystalline β-Ga₂O₃, In₂O₃ and Mg(OH)₂ were compared with our nearest ones. On the scale that we had fixed beforehand, from the highest peaks of ZnO and MgO, r²SCAN's with a whole hole were 1.0 eV off on average, or 30% of the peaks' spacing, which misses our bar of 15%. That matched different peaks of MgO, so after seeing the spectra we set the scale here on ZnO alone. On it the miss is 0.5 eV (15%) with a whole hole in either functional, which is no fresh test. Half a hole does as well on the oxides, but gives no separate first peak in the hydroxide. The heights weren't checked, and we found no measured spectrum of a film like these or of a defect.", "series": "O K edges: oxygen vacancies in amorphous Ga₂O₃", "cell": {"name": "cell 2, site 103, from a later search", "atoms_with_no_defect": "Ga72 O108", "side_Å": 12.88, "film's_density_g/cm³": 5.26}, "charge": "+2", "metals_about_the_vacant_site_in_the_perfect_film": "Ga4", "atoms_within_4_Å_of_the_defect_or_described_below,_by_their_numbers_in_this_cell,_xyz_in_Å": "the vacant site: 0.00 0.00 0.00; O 100: -0.32 1.60 0.75; Ga 18: 1.39 1.06 0.93; Ga 64: -1.87 0.93 0.05; O 106: 0.49 -1.39 1.79; O 169: -2.03 -0.45 -1.18; O 81: 0.39 -1.85 -1.51; Ga 10: 0.23 -2.47 0.23; O 95: 2.53 -0.13 0.05; Ga 54: -0.71 -0.61 -2.53; O 121: 0.88 0.53 -2.65; O 139: -1.27 2.11 -1.55; O 172: -2.52 -0.24 1.58; Ga 17: 2.45 0.05 -1.84; O 101: -1.57 -2.59 0.69; Ga 53: 0.35 2.90 -1.07; O 140: 1.99 2.45 -0.24; Ga 38: -1.38 -1.61 2.39; O 163: 1.51 1.55 2.73; Ga 12: -2.91 -1.92 -0.39; O 102: -2.88 2.40 0.62", "O": "atom 169", "is": "the most changed O within 4 Å", "neighbours_(and_how_many_O_each_metal_has)": "Ga at 1.85 Å (5 O), Ga at 1.89 Å (4 O), Ga at 1.90 Å (5 O)", "from_the_defect_Å": 2.39, "in_the_perfect_film": "Ga at 1.85 Å (4 O), Ga at 1.95 Å (6 O), Ga at 2.00 Å (6 O)", "moved_from_there_Å": 0.25, "initial-state_shift_in_r²SCAN_eV": 0.34, "of_which_the_change_from_the_perfect_film_eV": 0.74, "absorption_in_the_perfect_film": {"cross-section_in_Mb_at_every_0.5_eV_from_528_eV": {"r²SCAN, whole hole": "0.00 0.00 0.00 0.00 0.00 0.00 0.01 0.03 0.08 0.19 0.38 0.77 1.29 1.44 1.08 0.68 0.59 0.67 0.74 0.88 0.87 0.79 0.84 0.83 0.66 0.54 0.53 0.55 0.57 0.54 0.46 0.39 0.33 0.31 0.31 0.30 0.31 0.32 0.31 0.29 0.28", "r²SCAN, half a hole": "0.00 0.00 0.00 0.00 0.00 0.00 0.02 0.05 0.09 0.16 0.29 0.50 0.87 1.33 1.29 0.88 0.72 0.74 0.92 1.00 0.87 0.92 1.09 1.09 0.88 0.76 0.72 0.69 0.71 0.70 0.65 0.55 0.47 0.43 0.38 0.38 0.39 0.37 0.35 0.34 0.32", "LAK, whole hole": "0.00 0.00 0.00 0.00 0.00 0.00 0.01 0.03 0.09 0.19 0.37 0.75 1.25 1.39 1.06 0.69 0.62 0.70 0.74 0.82 0.79 0.73 0.79 0.79 0.64 0.51 0.51 0.53 0.53 0.53 0.47 0.41 0.34 0.31 0.31 0.30 0.31 0.31 0.30 0.28 0.27"}, "peaks_in_eV_(and_Mb)": {"r²SCAN, whole hole": "534.3 (1.45), 537.7 (0.90), 539.2 (0.85)", "r²SCAN, half a hole": "534.7 (1.40), 537.3 (1.01), 539.2 (1.13)", "LAK, whole hole": "534.4 (1.41), 537.6 (0.83), 539.2 (0.81)"}, "edge_eV": {"r²SCAN, whole hole": 532.7, "r²SCAN, half a hole": 532.87, "LAK, whole hole": 532.71}, "mean_energy_eV": {"r²SCAN, whole hole": 538.68, "r²SCAN, half a hole": 539.17, "LAK, whole hole": 538.68}}, "absorption_with_the_defect": {"cross-section_in_Mb_at_every_0.5_eV_from_528_eV": {"r²SCAN, whole hole": "0.00 0.00 0.00 0.00 0.00 0.00 0.00 0.00 0.02 0.07 0.17 0.41 0.81 1.24 1.35 1.20 1.04 0.88 0.85 0.95 1.02 0.92 0.73 0.62 0.57 0.51 0.46 0.40 0.34 0.33 0.36 0.37 0.36 0.37 0.40 0.44 0.46 0.45 0.40 0.35 0.33", "r²SCAN, half a hole": "0.00 0.00 0.00 0.00 0.00 0.00 0.00 0.01 0.04 0.08 0.17 0.30 0.52 0.80 1.07 1.20 1.17 1.07 0.97 1.14 1.35 1.19 0.96 0.87 0.83 0.75 0.64 0.51 0.44 0.45 0.46 0.45 0.43 0.45 0.50 0.52 0.55 0.51 0.45 0.41 0.38", "LAK, whole hole": "0.00 0.00 0.00 0.00 0.00 0.00 0.00 0.00 0.02 0.07 0.18 0.42 0.81 1.22 1.33 1.18 1.02 0.87 0.87 0.93 0.95 0.83 0.67 0.60 0.56 0.49 0.44 0.39 0.34 0.33 0.36 0.36 0.36 0.36 0.39 0.42 0.44 0.43 0.38 0.34 0.32"}, "peaks_in_eV_(and_Mb)": {"r²SCAN, whole hole": "534.8 (1.36), 538.0 (1.02), 546.1 (0.46)", "r²SCAN, half a hole": "535.5 (1.20), 538.0 (1.35), 546.0 (0.55)", "LAK, whole hole": "534.8 (1.34), 537.8 (0.95), 546.1 (0.45)"}, "edge_eV": {"r²SCAN, whole hole": 533.21, "r²SCAN, half a hole": 533.33, "LAK, whole hole": 533.2}, "mean_energy_eV": {"r²SCAN, whole hole": 538.96, "r²SCAN, half a hole": 539.44, "LAK, whole hole": 538.93}}, "change_from_the_perfect_film_eV": {"edge": {"r²SCAN, whole hole": 0.51, "r²SCAN, half a hole": 0.46, "LAK, whole hole": 0.49}, "mean energy": {"r²SCAN, whole hole": 0.28, "r²SCAN, half a hole": 0.27, "LAK, whole hole": 0.25}}, "run_times": ["r²SCAN ground state, with core levels and field gradients, in VASP, 2 runs (179 to 180 atoms): 594 to 624 s each on 16 vCPUs (AMD EPYC, Intel Xeon).", "r²SCAN single point with a core hole, and its absorption at that density, in VASP, 2 runs (179 to 180 atoms): 1,634 to 2,169 s each on 16 vCPUs (AMD EPYC).", "r²SCAN single point with half a core hole, and its absorption at that density, in VASP, 2 runs (179 to 180 atoms): 1,191 to 1,913 s each on 16 vCPUs (AMD EPYC).", "LAK single point with a core hole, and its absorption at that density, in VASP, 2 runs (179 to 180 atoms): 2,815 to 3,588 s each on 16 vCPUs (AMD EPYC).", "LAK ground state, with core levels and field gradients, in VASP, 2 runs (179 to 180 atoms): 707 to 1,126 s each on 16 vCPUs (AMD EPYC, Intel Xeon)."]}